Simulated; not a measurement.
{"film": "Co", "face": "Co(0001)", "precursor": "Co(Me-amd)2", "co_reactants": ["CH3OH"], "abbreviations": {"HMe-amd": "N,N'-dimethylacetamidine, C4H10N2", "Me-amd": "N,N'-dimethylacetamidinate, C4H9N2"}, "about": "A calculated cycle of thermal atomic layer deposition (ALD), in growth on one face of the film itself, so it says nothing of nucleation on another material. Its values are calculated, and use a measurement only where they say so. The precursor and the process may never have been tried, and volatility wasn't calculated. * marks an adsorbed species, (g) a gas and (s) a solid. Formulas show which atoms are joined, and no multiple bonds.", "caveat": "In rev-vdW-DF2's tests of this slab with Cl, CO and an adatom, a finer k-mesh than the energies' moved an energy of adsorption by up to 0.02 eV (1.2%), a wider cell (where the site was the same) by 0.01 eV (0.7%), and more held layers by 0.02 eV (0.9%), where the percentages are of those energies' mean size. r²SCAN+rVV10 makes the clean slab a stronger magnet than rev-vdW-DF2 does (1.80 μB an atom against 1.67), and can stand apart on it: counted from CH₄ and H₂, it puts a C atom 0.67 eV higher, against at most 0.13 on the pure metals without spin.", "series": ["Thermal ALD on Co(0001) with CH3OH, in which the metal's precursor changes", "Thermal ALD on Co(0001) from Co(Me-amd)2, in which the co-reactant changes", "Thermal ALD from Co(Me-amd)2 and CH3OH, in which the film or its face changes"], "conditions": "Co(Me-amd)2 at 10 Pa for 2 s, then CH3OH at 100 Pa for 10 s, each followed by 5 s in vacuum.", "method": {"slab": "The slab was cut from the crystal at rev-vdW-DF2's lattice (a = 2.478, c = 4.003 Å), and is 6.0 Å thick, with its lowest 50% of atoms held. It's a magnet in rev-vdW-DF2, with up to 1.7 μB on an atom, and the learned potentials that proposed its structures take no spin.", "dft": "Plane-wave PAW DFT in our DFT code. Each adsorbed fragment and each step was calculated alone on a slab about 11 to 14 Å wide. Learned potentials proposed poses and paths, and rev-vdW-DF2 gave the structures and the adsorbates' harmonic vibrations. r²SCAN+rVV10, optB88-vdW and RPBE are single points on those. optB88-vdW is close kin to rev-vdW-DF2, so their agreement shows little. RPBE has no dispersion, and can leave a molecule unbound on those structures, which acts as a false barrier to its landing, so its kinetics means little for bulky precursors.", "network": "The steps were listed by rule: the loss of each ligand, the scissions of small fragments, chosen transfers of H and of ligands, and the ways to volatile products. A step outside that list may be faster. A metal complex or silane that any of our cycles doses is taken only in the pose in which it lands, even where a step makes it on the face. Some have a form that is lower by 0.2 to about 2 eV, so such a step can be far too slow. A larger ligand breaks down only by the one or two routes that a rough search with the learned potential PET-MAD found easiest, and takes H in one order. That choice matters: for one Ru precursor, adding other cycles' carbon fragments cut the growth 7 to 600 times, and the precursor's own deposition thousands of times.", "rates": "Harmonic transition-state theory, on the adsorbates' own modes less a saddle's lowest, with those under 50 cm⁻¹ raised to that, and ideal gases with their full entropy. There's no tunnelling, and equivalent paths count once. Diffusion and a molecule's landing in its adsorbed state are assumed to have no barrier. An atom joins or leaves a solid, with no barrier, as a bare adatom. On a flat face a lone one usually lies well above the solid, so the last ligand may leave more easily at a real step or island. A metal atom can also do so with one of the face's O, as at a kink, and in a further run with one halogen. Either can give etching, which may or may not be real. Where DFT's layers of a compound film's own elements, or of Al or Zn, gather into islands, atoms also pass straight between those and the solids, which can speed etching as well as growth, though a step's values are a lone adatom's. Other atoms first have to leave theirs.", "simulation": "Our own mean-field rate equations, with 15 sites a nm² and nothing fitted to measurements, ran from the clean face for up to 100 cycles. Residues can go on building up for thousands, so even a growth that isn't marked as still changing may later fall, or stop. By-products never return, one with a metal, Si or B but no C or H leaves no faster than its vapour pressure in that functional allows (where it isn't also a reactant, and the calculated solids and 100 Pa of O2 can make it up; RPBE's is often many powers of ten above the others', and can give false etching), and the face keeps its structure. In a cycle, residues stay on top and block the face, and a solid that their chemical potentials favour is only noted. The precursor was also run by itself, on the steps that all its cycles on this face share, and once more with its metal's carbides, nitrides, oxides and phosphides free to grow and one atomic layer of the film within reach. Any carbon of its own can also become graphite, with no barrier, in a third such run, and in no other. In those three its own O, and its N except on a nitride, are crowded as its other fragments are. No other solid has a surface of its own, so the model can miss the growth of an oxide that ends a real window. The cycles ended sooner only where they repeated exactly, or were very slow to integrate. Any others are marked as still changing if their deposit varied by over 5% plus 0.005 atoms a nm² in the last 30, unless they swing. A swing's mean can depend on the time steps. Bare foreign adatoms that are under 1e-20 a site name no solid, unless the face also holds islands of them, or bare carbon chains.", "crowding": "A fragment's binding weakens as in DFT's layers of it, or of one with the same two or more atoms other than H, and steeply beyond the densest, which a small cell can make too sharp for a large ligand. Any other, and NH3, is raised by the layer's spreading pressure times its van der Waals footprint, and if it's volatile by at most its binding. Any attraction in DFT's layers is left out, unless single atoms gather into islands. A gas with a calculated vapour pressure counts as volatile above 1e-4 Pa, a sharp switch that can itself start or stop the growth. Only this cycle's own layers lend their curves, so another cycle on this face may crowd the same fragment differently. A molecule that may lie on top of the layer takes almost no room, so one that evaporates slowly can pile up past a layer. A metal complex's saddle is raised as its reactants are, and any other by the mean of its two sides. There are no hydrogen bonds between unlike species, so NH3 and H2O are hindered too much. In 5678 of our rev-vdW-DF2 calculations of a fragment or a saddle in a layer of another, made after this rule was chosen, the mean rise was 0.52 eV, and 0.80 eV by this rule, whose mean error was 0.50 eV (77% of the rises' mean size). 40% of those layers were of O, CO, Cl or F, and 75% on pure metals. A full layer can jam, since a step's products need their whole size in it, which can give a false lack of growth. Growth can be very sensitive to those sizes: making one residue 7% smaller cut one cycle's a hundredfold, and giving fragments that differ only in H their own sizes, in place of one, moved some onsets by over 200 K, in several functionals alike. The model also assumes that H crowds only H, that bare metal atoms crowd only each other, that a co-reactant's own O, N, halogen, Si, B, Al or Zn species crowd only each other (but for O beside a halide or oxide precursor), and that all the rest crowd each other. In DFT's layers those groups do crowd each other. The assumption stands in for a real layer's defects and for reactions on top of it, so the groups' amounts can add up to more than a real face holds. One further run has a single group. Where a layer was calculated in two cells, and its lone fragment binds more strongly in the wider one than in the narrower, that gain is left out, as is any smaller repulsion."}, "checks_against_measurements": ["This model missed our pass mark against published processes (70% of each outcome right, and temperatures within 50 K, better than guessing their median and 75% in order). So did an earlier version, whose cases guided its changes. It ran at its own doses, on flat faces, and is fitted to no case, but wasn't built blind to any. Growth counted, self-limited or not, at any temperature that the paper tried, unless one foreign solid stayed favoured. The figures are rev-vdW-DF2's. Its new cases are too few for a pass. Of 6 processes that grew the metal, it grew it in 3, but all of those are just old cases with one more dose. In 6 that grew an oxide or a nitride, it grew no metal, but nothing else either. For 7 precursors, its temperatures of decomposition were a mean 219 K from the published ones (42% of the absolute temperature; +162 K with its sign), or 120 K (23%; +40 K) if their carbon can become graphite, against 85 K for guessing their median. Many of the published ones are only upper bounds, and one is disputed. On the old cases, which are no test of the changes, it grew the metal in 19 of the 24 that did (RPBE in 4, and rev-vdW-DF2 in 2 if every adsorbate crowds every other), and wrongly in 3 of the 11 that didn't. It was off by 78 K (16%; +58 K) in 18 lowest reported temperatures of growth, against 47 K for guessing, and by 267 K (50%; +255 K) in 8 of decomposition, or 126 K (24%; +37 K) with graphite, against 86 K. Temperatures outside 50 to 650 °C count as those ends, and without graphite 9 of the 15 precursors didn't decompose below 650 °C. Most of the processes that grew the metal burn the ligands of Ru, Rh or Ir, and none confirms the model's growth from a chloride, or of a silicide or an aluminide.", "The model also missed our pass mark on published processes for Co, Cu, Ni, Pt, W and four nitrides, with no silicide or aluminide among them. They were listed beforehand, but the model was then changed after runs on closely related cycles, and a few weren't calculated. In rev-vdW-DF2 it grew the metal in 13 of 15 that did (7 if every adsorbate crowds every other, and 4 in RPBE), though two of those were only a Cu precursor's own decomposition. The count stayed at 13 until more of nitrogen's steps were added, which made it 14, but that came after these results had been seen, so the gain is no test. It grew the metal in just 2 of 12 more that had been set aside as poorer tests. It grew a conducting nitride in 2 of 10 that did, and only from 450 °C. Of 28 that gave an oxide, another nitride or nothing, it wrongly grew the conductor in 11 (4 with that crowding), and nothing in 14. With O₂ or O₃ as the only co-reactant, all 12 processes of Co, Cu, Ni and W really gave oxides, but it gave the metal in 7. It was off by a mean 122 K (23% of the absolute temperature; +89 K with its sign) in 11 lowest reported temperatures of growth, most of all on the nitrides, against 79 K for guessing their median. In 11 temperatures of decomposition, many only bounds and none on Cu or Ni, it was off by 264 K (51%; +264 K), or 135 K (26%; +84 K) with graphite, against 66 K. Those figures count as 650 °C the 2 that didn't grow below that, and the 7 that didn't decompose (1 with graphite).", "Against the tabulated enthalpies of 26 whole reactions of 12 precursors (halides, carbonyls and RuO₄), for each molecule of precursor, the mean absolute error was 1.57 eV (47% of the mean size) in rev-vdW-DF2, 1.59 (47%) in r²SCAN+rVV10, 1.94 (57%) in optB88-vdW and 1.76 (52%) in RPBE. Every one was too far uphill in every method, so the methods' spread doesn't show this error. VASP repeated three of them in all but RPBE, and was a further 0.05 to 0.36 eV uphill (2% to 13% of the error). In rev-vdW-DF2, 93 differences between them of over 0.3 eV (5.1 on average) were 15% off, and 95% had the right sign. So rev-vdW-DF2 missed our pass mark (0.5 eV and 15%). For 3 that burn two precursors' ligands, the mean absolute error was 5.53 eV (8.9% of the mean size) in rev-vdW-DF2, 4.46 (7.1%) in r²SCAN+rVV10, 5.67 (9.1%) in optB88-vdW and 4.88 (7.8%) in RPBE. So rev-vdW-DF2 missed our pass mark (the same).", "Against 15 barriers of small molecules on Ru, Rh, Ir and NiAl, derived from measurements (three are those of functionals that match molecular beams, one of them RPBE), the mean absolute error was 0.41 eV (46% of the mean size) in rev-vdW-DF2, 0.50 (55%) in r²SCAN+rVV10, 0.35 (39%) in optB88-vdW and 0.16 (18%) in RPBE. On average rev-vdW-DF2 put the 7 from the gas 0.56 eV (77%) too low, the 5 splittings on the surface 0.29 eV (31%) too low and the 3 recombinations 0.28 eV (22%) too high. In rev-vdW-DF2, 29 differences between them of over 0.2 eV (0.87 on average) were 58% off, and 86% had the right sign. So rev-vdW-DF2 missed our pass mark (0.2 eV and 25%, with differences under 50% off and 85% right in sign). RPBE met it. Trends between faces are barely tested. No measured case had a halogen, a precursor or a large ligand, or was on Mo or a silicide.", "Against 9 binding energies of H, O and small molecules on Ru, Rh and Ir, derived from measurements, the mean absolute error was 0.33 eV (29% of the mean size) in rev-vdW-DF2, 0.49 (43%) in r²SCAN+rVV10, 0.33 (29%) in optB88-vdW and 0.29 (25%) in RPBE. In rev-vdW-DF2, all of them were too strong. RPBE's error is mostly that of NH₃ and two alkanes, which it binds too weakly or not at all. In rev-vdW-DF2, 7 differences between them of over 0.2 eV (0.61 on average) were 25% off, and 100% had the right sign. So rev-vdW-DF2 missed our pass mark (0.2 eV and 25%, with differences under 50% off and 85% right in sign). Trends between faces are barely tested. No measured case had a halogen, a precursor or a large ligand, or was on Mo or a compound."], "this_network": {"fragments": 70, "steps": {"with a saddle": 111, "with no saddle on their lowest proposed path": 2, "with an estimated top": 1, "left out for want of a value": 1}, "layers": 17, "left_out": ["CH3NH2* → CH3* + NH2*"]}, "how_steps_are_given": "Each functional's list is the reaction energy and the barrier (electronic, in eV), and log10 of the rate constant per second at 200, 300 and 400 °C. All are for the bare face, and count from reactants that lie apart, so crowding changes them. A rate is the constant times each reactant's coverage, and a landing's is for one site at its dose's pressure. The bonds and the prefactor are rev-vdW-DF2's, and the prefactor goes with the electronic barrier at 300 °C. The lists of fastest steps rank only scissions, chosen transfers and desorption, and not additions or most other reverse steps, which may be faster.", "cycle": {"simulation": "rev-vdW-DF2's at 400 °C", "outcome": "no growth of Co, with solid C favoured", "route": "A closed route for one unit of film, which doesn't run at any useful rate. It's pieced together from the commonest steps in any of that simulation's cycles, with a preference for taking up a co-reactant and for ordinary by-products.", "net": {"reaction": "Co(Me-amd)2(g) + 1/2 CH3OH(g) → Co(s) + 4 HCN(g) + 1/2 CO(g) + 4 CH4(g)", "electronic energy, and free energy at 200, 300 and 400 °C with each gas at 1 bar, in eV": {"rev-vdW-DF2": [2.99, -2.39, -3.38, -4.35], "r²SCAN+rVV10": [3.4, -1.98, -2.97, -3.94], "optB88-vdW": [2.76, -2.62, -3.6, -4.58], "RPBE": [1.27, -4.11, -5.1, -6.07]}, "agreement": "The functionals agree on the sign at 300 °C, where they differ by up to 2.13 eV, or 57% of its mean size.", "by_other_methods": {"about": "Enthalpy at 298 K, partly from measurement. The gases and the solid's free atoms are in each method, in Gaussians, with rev-vdW-DF2's vibrations. The atoms condense by their elements' measured enthalpies of sublimation (CRC Handbook, 2000), and a compound forms from its elements in rev-vdW-DF2. It has no spin–orbit coupling, whose lowering of a heavy atom would put deposition further downhill. No rate or simulation uses it. Against the tabulated enthalpies of 12 reductions of gaseous halides and oxides by H₂, the mean absolute error was 0.46 eV (20% of the mean size) in ωB97M-V, 0.55 (23%) in ωB97M(2) and 0.35 (15%) in CCSD(T). So ωB97M-V missed our pass mark (0.5 eV and 15%). On the 26 reactions by which the slabs' methods were checked, the mean absolute error was 0.72 eV (21% of the mean size) in ωB97M-V, 0.85 (25%) in ωB97M(2) and 0.32 (9.4%) in CCSD(T). On the 3 that burn ligands, the mean absolute error was 1.68 eV (2.7% of the mean size) in ωB97M-V, 1.68 (2.7%) in ωB97M(2) and 0.32 (2.1%) in CCSD(T) (on the 1 that gave a value). No scored case had Rh or Ir. The double hybrid ωB97M(2) can break down on Ni and Co complexes: it gives 4.0 eV for Ni(CO)4 → Ni + 4 CO, over twice CCSD(T)'s 1.9. No scored case had Co.", "enthalpy_at_25_°C_eV": {"ωB97M-V": 1.61, "ωB97M(2)": 1.46}}}, "doses": [{"dose": "Co(Me-amd)2", "sum": "Co(Me-amd)2(g) + 24 C* → Co(s) + 4 HCN(g) + 14 CHC*", "steps": [{"step": "Co(Me-amd)2(g) → Co(Me-amd)2*", "rev-vdW-DF2": [-3.46, 0.0, 3.7, 3.7, 3.7], "r²SCAN+rVV10": [-3.56, 0.0, 3.7, 3.7, 3.7], "optB88-vdW": [-3.42, 0.0, 3.7, 3.7, 3.7], "RPBE": [0.11, 0.11, -9.7, -9.4, -9.1]}, {"step": "Co(Me-amd)2* → Co(CH3NC(CH3)NCH2)(Me-amd)* + H*", "rev-vdW-DF2": [-0.06, 0.66, 7.4, 8.3, 9.0], "r²SCAN+rVV10": [0.13, 0.83, 5.5, 6.8, 7.7], "optB88-vdW": [0.06, 0.78, 6.1, 7.3, 8.1], "RPBE": [0.32, 1.0, 3.8, 5.4, 6.5], "bonds_at_the_saddle": "C–H 1.49 Å", "log10_prefactor": 14.2}, {"step": "Co(CH3NC(CH3)NCH2)(Me-amd)* → Co(Me-amd)* + CH3NC(CH3)NCH2*", "rev-vdW-DF2": [0.12, 0.94, 4.4, 6.2, 7.4], "r²SCAN+rVV10": [-0.26, 0.5, 9.1, 10.0, 10.7], "optB88-vdW": [0.0, 0.89, 4.9, 6.6, 7.7], "RPBE": [-0.83, 0.72, 6.8, 8.1, 9.1], "bonds_at_the_saddle": "Co–N 3.36 Å", "log10_prefactor": 14.4}, {"step": "Co(Me-amd)* → Co* + Me-amd*", "rev-vdW-DF2": [0.01, 0.22, 10.8, 11.1, 11.4], "r²SCAN+rVV10": [-0.04, 0.31, 9.8, 10.4, 10.8], "optB88-vdW": [0.03, 0.2, 11.0, 11.3, 11.6], "RPBE": [0.01, 0.17, 11.2, 11.5, 11.7], "bonds_at_the_saddle": "Co–N 2.85 Å", "log10_prefactor": 13.1}, {"step": "Me-amd* → CH3NC(CH3)NCH2* + H*", "rev-vdW-DF2": [-0.08, 0.61, 8.0, 8.9, 9.5], "r²SCAN+rVV10": [0.13, 0.75, 6.4, 7.6, 8.4], "optB88-vdW": [-0.01, 0.71, 6.9, 8.0, 8.8], "RPBE": [0.08, 0.76, 6.4, 7.5, 8.4], "bonds_at_the_saddle": "C–H 1.53 Å", "log10_prefactor": 14.2}, {"step": "CH3NC(CH3)NCH2* → CH3NC(CH3)NCH* + H*", "times": "2", "rev-vdW-DF2": [-0.24, 0.3, 11.1, 11.5, 11.8], "r²SCAN+rVV10": [-0.26, 0.26, 11.6, 11.9, 12.1], "optB88-vdW": [-0.15, 0.42, 9.9, 10.5, 10.9], "RPBE": [-0.13, 0.43, 9.8, 10.4, 10.8], "bonds_at_the_saddle": "C–H 1.58 Å", "log10_prefactor": 14.2}, {"step": "CH3NC(CH3)NCH* → CH3NC(CH3)NC* + H*", "times": "2", "rev-vdW-DF2": [-0.18, 1.0, 3.0, 4.6, 5.7], "r²SCAN+rVV10": [-0.09, 1.31, -0.3, 1.9, 3.4], "optB88-vdW": [-0.19, 1.11, 1.9, 3.7, 4.9], "RPBE": [-0.34, 1.42, -1.4, 0.9, 2.6], "bonds_at_the_saddle": "C–H 1.62 Å", "log10_prefactor": 13.4}, {"step": "CH3NC(CH3)NC* → CH2NC(CH3)NC* + H*", "times": "2", "rev-vdW-DF2": [0.01, 0.74, 5.8, 7.0, 7.8], "r²SCAN+rVV10": [-0.23, 0.78, 5.4, 6.6, 7.5], "optB88-vdW": [0.17, 0.86, 4.5, 5.9, 6.8], "RPBE": [0.43, 0.99, 3.1, 4.7, 5.8], "bonds_at_the_saddle": "C–H 1.54 Å", "log10_prefactor": 13.5}, {"step": "CH2NC(CH3)NC* → CHNC(CH3)NC* + H*", "times": "2", "rev-vdW-DF2": [-0.24, 0.38, 10.2, 10.7, 11.1], "r²SCAN+rVV10": [0.02, 0.54, 8.5, 9.3, 9.9], "optB88-vdW": [-0.21, 0.42, 9.7, 10.3, 10.8], "RPBE": [-0.25, 0.46, 9.3, 10.0, 10.5], "bonds_at_the_saddle": "C–H 1.59 Å", "log10_prefactor": 14.0}, {"step": "CHNC(CH3)NC* → CNC(CH3)NC* + H*", "times": "2", "rev-vdW-DF2": [-0.55, 0.23, 12.5, 12.8, 13.0], "r²SCAN+rVV10": [-0.6, 0.12, 13.0, 13.1, 13.1], "optB88-vdW": [-0.53, 0.27, 12.1, 12.4, 12.7], "RPBE": [-0.7, 0.07, 13.0, 13.1, 13.1], "bonds_at_the_saddle": "C–H 1.39 Å", "log10_prefactor": 14.8}, {"step": "CNC(CH3)NC* → CNC(CH2)NC* + H*", "times": "2", "rev-vdW-DF2": [0.61, 1.38, -1.5, 0.8, 2.4], "r²SCAN+rVV10": [0.6, 1.53, -3.1, -0.5, 1.3], "optB88-vdW": [0.64, 1.55, -3.3, -0.7, 1.1], "RPBE": [0.74, 2.1, -9.2, -5.5, -3.0], "bonds_at_the_saddle": "C–H 1.53 Å", "log10_prefactor": 13.0}, {"step": "CNC(CH2)NC* → CH2CNC* + CN*", "times": "2", "rev-vdW-DF2": [0.28, 1.16, 0.7, 2.7, 4.1], "r²SCAN+rVV10": [0.17, 1.3, -0.8, 1.5, 3.1], "optB88-vdW": [0.38, 1.28, -0.6, 1.7, 3.2], "RPBE": [0.86, 1.76, -5.8, -2.6, -0.4], "bonds_at_the_saddle": "N–C 1.98 Å", "log10_prefactor": 12.9}, {"step": "CH2CNC* → CH2C* + CN*", "times": "2", "rev-vdW-DF2": [-0.82, 0.32, 10.4, 11.0, 11.4], "r²SCAN+rVV10": [-1.02, 0.19, 11.8, 12.2, 12.4], "optB88-vdW": [-0.85, 0.3, 10.6, 11.2, 11.6], "RPBE": [-0.83, 0.27, 11.0, 11.5, 11.8], "bonds_at_the_saddle": "N–C 1.78 Å", "log10_prefactor": 13.9}, {"step": "CH2C* → CHC* + H*", "times": "2", "rev-vdW-DF2": [-0.21, 0.66, 7.3, 8.3, 8.9], "r²SCAN+rVV10": [-0.42, 0.54, 8.5, 9.3, 9.8], "optB88-vdW": [-0.1, 0.79, 5.9, 7.1, 8.0], "RPBE": [-0.03, 0.85, 5.3, 6.6, 7.5], "bonds_at_the_saddle": "C–H 1.37 Å", "log10_prefactor": 14.0}, {"step": "CN* + H* → HCN*", "times": "4", "rev-vdW-DF2": [-0.03, 0.89, 4.2, 5.9, 7.0], "r²SCAN+rVV10": [0.04, 1.07, 2.4, 4.3, 5.7], "optB88-vdW": [-0.03, 0.91, 4.0, 5.7, 6.9], "RPBE": [-0.04, 0.91, 4.0, 5.7, 6.9], "bonds_at_the_saddle": "C–H 1.60 Å", "log10_prefactor": 13.7}, {"step": "HCN* → HCN(g)", "times": "4", "rev-vdW-DF2": [1.91, 1.91, -3.1, 0.4, 2.8], "r²SCAN+rVV10": [2.08, 2.08, -4.9, -1.1, 1.5], "optB88-vdW": [1.76, 1.76, -1.4, 1.7, 3.9], "RPBE": [1.01, 1.01, 6.5, 8.3, 9.5], "log10_prefactor": 17.2}, {"step": "2 C* → C2*", "times": "12", "rev-vdW-DF2": [-0.29, 1.16, 1.1, 3.2, 4.8], "r²SCAN+rVV10": [-1.29, 0.87, 4.3, 5.9, 7.0], "optB88-vdW": [-0.31, 1.18, 0.9, 3.1, 4.6], "RPBE": [-0.58, 1.06, 2.2, 4.2, 5.5], "bonds_at_the_saddle": "C–C 1.90 Å", "log10_prefactor": 13.5}, {"step": "C2* + H* → CHC*", "times": "12", "rev-vdW-DF2": [-0.48, 0.74, 5.9, 7.3, 8.3], "r²SCAN+rVV10": [-0.34, 0.94, 3.8, 5.6, 6.8], "optB88-vdW": [-0.49, 0.76, 5.7, 7.1, 8.1], "RPBE": [-0.53, 0.78, 5.5, 7.0, 8.0], "bonds_at_the_saddle": "C–H 1.69 Å", "log10_prefactor": 13.9}, {"step": "Co* → Co(s)", "reaction_energy_eV": {"rev-vdW-DF2": -1.03, "r²SCAN+rVV10": -0.95, "optB88-vdW": -0.98, "RPBE": -0.94}}]}, {"dose": "CH3OH", "sum": "1/2 CH3OH(g) + 14 CHC* → 1/2 CO(g) + 4 CH4(g) + 24 C*", "steps": [{"step": "CH3OH(g) → CH3OH*", "times": "1/2", "rev-vdW-DF2": [-0.57, 0.0, 5.2, 5.1, 5.1], "r²SCAN+rVV10": [-0.7, 0.0, 5.2, 5.1, 5.1], "optB88-vdW": [-0.61, 0.0, 5.2, 5.1, 5.1], "RPBE": [0.0, 0.0, 1.6, 1.8, 2.0]}, {"step": "CH3OH* → CH3O* + H*", "times": "1/2", "rev-vdW-DF2": [-0.81, 0.79, 6.4, 7.6, 8.4], "r²SCAN+rVV10": [-1.05, 0.79, 6.4, 7.6, 8.4], "optB88-vdW": [-0.78, 0.85, 5.9, 7.1, 8.0], "RPBE": [-0.53, 0.97, 4.6, 6.1, 7.1], "bonds_at_the_saddle": "O–H 1.30 Å", "log10_prefactor": 14.6}, {"step": "CH3O* → CH3* + O*", "times": "1/2", "rev-vdW-DF2": [-0.48, 1.36, -0.6, 1.8, 3.5], "r²SCAN+rVV10": [-0.38, 1.57, -2.7, 0.0, 2.0], "optB88-vdW": [-0.39, 1.37, -0.7, 1.7, 3.5], "RPBE": [-0.25, 1.46, -1.7, 0.9, 2.8], "bonds_at_the_saddle": "C–O 1.90 Å", "log10_prefactor": 13.8}, {"step": "CHC* → CH* + C*", "times": "7/2", "rev-vdW-DF2": [0.49, 1.36, -1.0, 1.4, 3.2], "r²SCAN+rVV10": [1.23, 1.84, -6.2, -2.9, -0.5], "optB88-vdW": [0.47, 1.36, -1.1, 1.3, 3.1], "RPBE": [0.66, 1.48, -2.4, 0.3, 2.2], "bonds_at_the_saddle": "C–C 1.91 Å", "log10_prefactor": 13.3}, {"step": "CHC* → C2* + H*", "times": "21/2", "rev-vdW-DF2": [0.48, 1.22, 1.7, 3.8, 5.3], "r²SCAN+rVV10": [0.34, 1.28, 1.1, 3.3, 4.9], "optB88-vdW": [0.49, 1.25, 1.4, 3.5, 5.1], "RPBE": [0.53, 1.31, 0.8, 3.1, 4.7], "bonds_at_the_saddle": "C–H 1.69 Å", "log10_prefactor": 14.6}, {"step": "C2* → 2 C*", "times": "21/2", "rev-vdW-DF2": [0.29, 1.45, -2.0, 0.7, 2.5], "r²SCAN+rVV10": [1.29, 2.15, -9.4, -5.5, -2.7], "optB88-vdW": [0.31, 1.49, -2.4, 0.3, 2.2], "RPBE": [0.58, 1.64, -4.0, -1.0, 1.1], "bonds_at_the_saddle": "C–C 1.90 Å", "log10_prefactor": 13.4}, {"step": "CH* + H* → CH2*", "times": "7/2", "rev-vdW-DF2": [0.38, 0.57, 7.3, 8.4, 9.1], "r²SCAN+rVV10": [0.24, 0.61, 6.9, 8.0, 8.8], "optB88-vdW": [0.37, 0.59, 7.1, 8.2, 9.0], "RPBE": [0.31, 0.56, 7.4, 8.4, 9.2], "bonds_at_the_saddle": "C–H 1.58 Å", "log10_prefactor": 13.4}, {"step": "CH2* + H* → CH3*", "times": "7/2", "rev-vdW-DF2": [-0.1, 0.55, 7.5, 8.6, 9.4], "r²SCAN+rVV10": [-0.29, 0.56, 7.5, 8.6, 9.3], "optB88-vdW": [-0.14, 0.55, 7.5, 8.6, 9.4], "RPBE": [-0.22, 0.55, 7.6, 8.7, 9.4], "bonds_at_the_saddle": "C–H 1.71 Å", "log10_prefactor": 13.5}, {"step": "CH3* + H* → CH4*", "times": "4", "rev-vdW-DF2": [0.22, 1.1, 2.5, 4.6, 6.1], "r²SCAN+rVV10": [0.35, 1.29, 0.4, 2.9, 4.7], "optB88-vdW": [0.06, 1.04, 3.2, 5.2, 6.6], "RPBE": [-0.34, 0.93, 4.4, 6.2, 7.5], "bonds_at_the_saddle": "C–H 1.57 Å", "log10_prefactor": 14.3}, {"step": "CH4* → CH4(g)", "times": "4", "rev-vdW-DF2": [0.13, 0.13, 11.5, 11.5, 11.5], "r²SCAN+rVV10": [0.16, 0.16, 11.1, 11.2, 11.2], "optB88-vdW": [0.17, 0.17, 11.0, 11.1, 11.2], "RPBE": [-0.06, 0.0, 13.0, 13.1, 12.9], "log10_prefactor": 12.6}, {"step": "C* + O* → CO*", "times": "1/2", "rev-vdW-DF2": [-0.54, 1.74, -5.0, -1.8, 0.5], "r²SCAN+rVV10": [-0.79, 1.6, -3.5, -0.6, 1.5], "optB88-vdW": [-0.55, 1.76, -5.2, -1.9, 0.4], "RPBE": [-0.97, 1.66, -4.1, -1.0, 1.1], "bonds_at_the_saddle": "C–O 1.80 Å", "log10_prefactor": 13.5}, {"step": "CO* → CO(g)", "times": "1/2", "rev-vdW-DF2": [1.79, 1.79, -2.8, 0.4, 2.6], "r²SCAN+rVV10": [1.69, 1.69, -1.8, 1.2, 3.3], "optB88-vdW": [1.71, 1.71, -2.0, 1.0, 3.2], "RPBE": [1.22, 1.22, 3.2, 5.3, 6.8], "log10_prefactor": 16.1}]}]}, "competing_reactions": {"fastest_steps_of_each_reactant_and_ligand": {"Co(Me-amd)2*": [{"step": "Co(Me-amd)2* → Co(CH3NC(CH3)NCH2)(Me-amd)* + H*", "values": "as above"}, {"step": "Co(Me-amd)2* → Co(Me-amd)* + Me-amd*", "rev-vdW-DF2": [0.13, 1.0, 4.1, 5.9, 7.2], "r²SCAN+rVV10": [-0.25, 0.67, 7.6, 8.8, 9.6], "optB88-vdW": [0.07, 0.94, 4.6, 6.4, 7.6], "RPBE": [-0.59, 0.7, 7.3, 8.5, 9.4], "bonds_at_the_saddle": "Co–N 2.70 Å", "log10_prefactor": 14.7}, {"step": "Co(Me-amd)2* + H* → Co(Me-amd)* + HMe-amd*", "rev-vdW-DF2": [0.54, 1.95, -5.2, -1.6, 0.9], "r²SCAN+rVV10": [0.25, 1.79, -3.4, -0.2, 2.1], "optB88-vdW": [0.5, 1.93, -4.9, -1.4, 1.1], "RPBE": [-0.04, 1.48, -0.2, 2.5, 4.4], "bonds_at_the_saddle": "Co–N 3.67 Å, N–H 1.38 Å", "log10_prefactor": 15.6}, {"step": "Co(Me-amd)2* → Co(Me-amd)2(g)", "rev-vdW-DF2": [3.46, 3.46, -11.6, -5.3, -0.8], "r²SCAN+rVV10": [3.56, 3.56, -12.6, -6.1, -1.6], "optB88-vdW": [3.42, 3.42, -11.2, -4.9, -0.5], "RPBE": [-0.11, 0.0, 13.0, 13.1, 13.1], "log10_prefactor": 25.2}], "CH3OH*": [{"step": "CH3OH* → CH3OH(g)", "rev-vdW-DF2": [0.57, 0.57, 10.5, 11.3, 11.9], "r²SCAN+rVV10": [0.7, 0.7, 9.1, 10.2, 10.9], "optB88-vdW": [0.61, 0.61, 10.0, 11.0, 11.6], "RPBE": [0.0, 0.0, 13.0, 13.1, 13.1], "log10_prefactor": 16.4}, {"step": "Me-amd* + CH3OH* → HMe-amd* + CH3O*", "rev-vdW-DF2": [-0.4, 0.16, 11.2, 11.2, 11.3], "r²SCAN+rVV10": [-0.55, 0.19, 10.8, 10.9, 11.0], "optB88-vdW": [-0.35, 0.13, 11.4, 11.4, 11.5], "RPBE": [0.02, 0.34, 9.1, 9.6, 9.9], "bonds_at_the_saddle": "O–H 1.16 Å, N–H 1.32 Å", "log10_prefactor": 12.6}, {"step": "CH3OH* → CH3O* + H*", "values": "as above"}], "Me-amd*": [{"step": "Me-amd* + CH3OH* → HMe-amd* + CH3O*", "values": "as above"}, {"step": "Me-amd* → CH3NC(CH3)NCH2* + H*", "values": "as above"}]}, "the_precursor_alone": {"about": "One dose and purge of the precursor on the clean face at 400 °C, in rev-vdW-DF2's simulation.", "gases_given_off_less_taken_up_per_nm2": {"H2(g)": 25, "HCN(g)": 14, "Co(Me-amd)2(g)": -3.5}, "left_on_each_nm2": {"C*": 14, "C2*": 0.052}, "one_of_its_routes": "Co(Me-amd)2(g) → Co(s) + 4 HCN(g) + 7 H2(g) + 4 C*", "steps": [{"step": "Co(Me-amd)2(g) → Co(Me-amd)2*", "values": "as above"}, {"step": "Co(Me-amd)2* → Co(CH3NC(CH3)NCH2)(Me-amd)* + H*", "values": "as above"}, {"step": "Co(CH3NC(CH3)NCH2)(Me-amd)* → Co(Me-amd)* + CH3NC(CH3)NCH2*", "values": "as above"}, {"step": "Co(Me-amd)* → Co* + Me-amd*", "values": "as above"}, {"step": "Me-amd* → CH3NC(CH3)NCH2* + H*", "values": "as above"}, {"step": "CH3NC(CH3)NCH2* → CH3NC(CH3)NCH* + H*", "times": "2", "values": "as above"}, {"step": "CH3NC(CH3)NCH* → CH3NC(CH3)NC* + H*", "times": "2", "values": "as above"}, {"step": "CH3NC(CH3)NC* → CH2NC(CH3)NC* + H*", "times": "2", "values": "as above"}, {"step": "CH2NC(CH3)NC* → CHNC(CH3)NC* + H*", "times": "2", "values": "as above"}, {"step": "CHNC(CH3)NC* → CNC(CH3)NC* + H*", "times": "2", "values": "as above"}, {"step": "CNC(CH3)NC* → CNC(CH2)NC* + H*", "times": "2", "values": "as above"}, {"step": "CNC(CH2)NC* → CH2CNC* + CN*", "times": "2", "values": "as above"}, {"step": "CH2CNC* → CH2C* + CN*", "times": "2", "values": "as above"}, {"step": "CH2C* → CHC* + H*", "times": "2", "values": "as above"}, {"step": "CHC* → CH* + C*", "times": "2", "values": "as above"}, {"step": "CH* → C* + H*", "times": "2", "rev-vdW-DF2": [0.28, 1.03, 3.3, 5.1, 6.3], "r²SCAN+rVV10": [0.4, 1.22, 1.3, 3.4, 4.9], "optB88-vdW": [0.33, 1.09, 2.7, 4.5, 5.9], "RPBE": [0.44, 1.2, 1.6, 3.6, 5.1], "bonds_at_the_saddle": "C–H 1.66 Å", "log10_prefactor": 14.2}, {"step": "CN* + H* → HCN*", "times": "4", "values": "as above"}, {"step": "HCN* → HCN(g)", "times": "4", "values": "as above"}, {"step": "2 H* → H2*, with no saddle by assumption", "times": "7", "note": "Many starts of H2* fell apart as they relaxed on the learned potential PET-MAD, so the simulation lets it split and rejoin with no saddle, beside any path that has one. DFT didn't test that.", "reaction_energy_eV": {"rev-vdW-DF2": 0.81, "r²SCAN+rVV10": 0.94, "optB88-vdW": 0.78, "RPBE": 0.78}}, {"step": "H2* → H2(g)", "times": "7", "rev-vdW-DF2": [0.29, 0.29, 11.6, 12.0, 12.3], "r²SCAN+rVV10": [0.34, 0.34, 11.0, 11.6, 11.9], "optB88-vdW": [0.22, 0.22, 12.4, 12.7, 12.9], "RPBE": [0.02, 0.02, 13.0, 13.1, 13.1], "log10_prefactor": 14.6}, {"step": "Co* → Co(s)", "values": "as above"}]}, "by_thermodynamics": {"about": "Each reactant's most favourable overall reaction by itself or with the film, whatever its rate, among the calculated solids and this network's gases, by rev-vdW-DF2's free energy at 300 °C.", "Co(Me-amd)2": {"reaction": "Co(Me-amd)2(g) → Co(s) + 7/2 C(s) + 2 N2(g) + 9/2 CH4(g)", "electronic energy, and free energy at 200, 300 and 400 °C with each gas at 1 bar, in eV": {"rev-vdW-DF2": [-3.82, -7.5, -8.17, -8.82], "r²SCAN+rVV10": [-3.8, -7.48, -8.15, -8.8], "optB88-vdW": [-3.9, -7.58, -8.25, -8.9], "RPBE": [-4.54, -8.22, -8.89, -9.55]}, "agreement": "The functionals agree on the sign at 300 °C, where they differ by up to 0.74 eV, or 9% of its mean size."}, "CH3OH": {"reaction": "CH3OH(g) → 1/4 CO2(g) + 3/4 CH4(g) + 1/2 H2O(g)", "electronic energy, and free energy at 200, 300 and 400 °C with each gas at 1 bar, in eV": {"rev-vdW-DF2": [-0.68, -0.99, -1.04, -1.09], "r²SCAN+rVV10": [-0.7, -1.01, -1.06, -1.11], "optB88-vdW": [-0.68, -0.99, -1.04, -1.1], "RPBE": [-0.78, -1.09, -1.15, -1.2]}, "agreement": "The functionals agree on the sign at 300 °C, where they differ by up to 0.11 eV, or 10% of its mean size."}}, "decomposition_in_the_gas": {"method": "Single points in Gaussian bases in our DFT code, on PBE0-D3(BJ) structures, for the single steps that a search with the learned potential OrbMol-v2 found likeliest. Saddles have transition-state theory's rates, and bonds that break without one a ceiling, from rejoining at every collision. The rates are for 10 Pa of the vapour in 100 Pa of N2, and are forward ones alone, so less is lost where the products rejoin. Surfaces, chains and routes of several steps aren't counted, and can be far faster. Against 5 measured rates of silanes' and aluminium alkyls' eliminations at high pressure, the rates were off by a mean factor of 18.1 in ωB97M-V, 19.8 in PBE0-D3(BJ) and 86.0 in r²SCAN-D4. As free-energy barriers, in ωB97M-V, 8 differences between them of over 0.2 eV (0.68 on average) were 29% off, and 100% had the right sign. So ωB97M-V missed our pass mark (tenfold, with differences under 50% off and 85% right in sign). No transition metal's rate was checked, nor the slowing at low pressure. These rates aren't in the simulation.", "Co(Me-amd)2": {"fastest_at_400_°C": "Co(Me-amd)2 → CoH(Me-amd) + CH3NC(CH3)NCH2", "log10 of a ceiling on the calculated channels' forward rate per second at 200, 300 and 400 °C": {"ωB97M-V": [-8.4, -3.3, 0.2], "PBE0-D3(BJ)": [-9.8, -4.4, -0.7], "r²SCAN-D4": [-8.3, -3.6, -0.1], "ωB97M(2)": [-9.2, -4.0, -0.3]}}, "CH3OH": {"fastest_at_400_°C": "CH3OH → CH3 + OH", "log10 of a ceiling on the calculated channels' forward rate per second at 200, 300 and 400 °C": {"ωB97M-V": [-27.2, -20.1, -15.0], "PBE0-D3(BJ)": [-26.3, -19.3, -14.4], "r²SCAN-D4": [-24.5, -17.9, -13.2], "ωB97M(2)": [-27.5, -20.3, -15.2], "CCSD(T)": [-26.8, -19.7, -14.8]}}}}, "simulated_growth": {"about": "Simulated every 25 °C. Growth is the metal's atoms a nm² in the last cycle, and counts from 0.15. It's unlimited, as in chemical vapour deposition, if it's over 30 or if a dose of the precursor by itself still deposits over a quarter as much after 200 to 1,900 s of it, on the shared steps, which lack any traps or routes that this cycle's add. That deposit may then still be changing, by tenfold or more. What one reactant deposits otherwise is named at about that share, and etching is a net loss of the metal. Such rates assume an endless supply of gas. Self-limited growth needn't be saturated, since the cycle may clear the residues that stop a reactant by itself. A window is where growth is self-limited, the metal's share of the deposit is within 9 at.% of the film's, the precursor doesn't go on depositing with its residues, and no foreign solid is named. One is named only if it's favoured at the end of every dose (in unlimited growth, of the precursor's), among the elements and the incomplete set of compounds, nearly all binary, that were calculated. The face also has to hold over one atom a nm² of each of its foreign elements, even if only in whole ligands, so a solid may be favoured within a window too. Of several, the one that gains most for each of its atoms is named, though another may be more stable. All four functionals put every checked deposition from a halide, a carbonyl or RuO4 too far uphill, by about half of its enthalpy's mean size, so a lack of growth, or etching, may be false even where they agree.", "doubt": "With no Hubbard U, rev-vdW-DF2 forms CoO from its elements with a static energy of -1.58 eV, 32% less in size than r²SCAN+rVV10's -2.33, so it may miss an oxide. The precursor's carbon has no sink in the model's main runs, so any that stays shuts the face, and limits the growth by assumption. A lack of deposition by the precursor alone, or a window's upper end, is therefore no sign that it's stable. In the other limit, if its carbon can also become graphite with no barrier, which may be too easy, the precursor alone first goes on depositing at 250 °C in rev-vdW-DF2. Only bare C atoms and chains become graphite, so any other fragments can jam the face, and delay that by over 100 K. Each functional takes free Co(Me-amd)2 at its own lowest spin, with 1 unpaired electron in rev-vdW-DF2, but 3 in r²SCAN+rVV10. On the face they all began from rev-vdW-DF2's spin, so one that favours another may bind it too weakly, by up to several tenths of an eV. Near or below the simulated amounts of C*, DFT's layers rebuild the face or react, so their saturation is unsure, and a real face may go on reacting.", "rev-vdW-DF2": {"outcomes": {"50 to 650 °C": "no growth of Co, with solid C favoured"}, "°C": [100, 150, 200, 250, 300, 350, 400], "Co in a cycle": [0, 0, 0.0076, 0, 0, 0, 0], "Co from the precursor alone, with no sink for its carbon": [0, 0, 0, 0, 0, 0, 0], "Co from the precursor alone, if its residues can form solids, and its carbon graphite, with no barrier": [0, 0, 0, 0.4, 1.8, 12, 78], "C left in broken ligands by its first dose": [12, 12, 12, 11, 9.8, 14, 14], "at_400_°C_where_the_cycles_give_no_growth": {"left_on_each_nm2": {"C*": 14}, "most_limiting_step": "None was found within a few cycles, but making C2H2* → C2H2(g) ten times faster both ways helps later. Over the last 20 of 200 more cycles the mean growth is 3.3e-05 with that haste, and 7.5e-06 without. No other step was followed so long."}}, "r²SCAN+rVV10": {"outcomes": {"50 to 650 °C": "no growth of Co, with solid C favoured"}, "°C": [100, 150, 200, 250, 300, 350, 400], "Co in a cycle": [0.0054, 0, 0, 0, 0, 0, 0], "Co from the precursor alone, with no sink for its carbon": [0.0061, 0, 0, 0, 0, 0, 0], "Co from the precursor alone, if its residues can form solids, and its carbon graphite, with no barrier": [0.0061, 0, 0, 0.0067, 0.32, 2.2, 9.3], "C left in broken ligands by its first dose": [12, 12, 12, 12, 12, 8.2, 9.5], "at_400_°C_where_the_cycles_give_no_growth": {"left_on_each_nm2": {"C2*": 4.5, "C*": 0.63}, "most_limiting_step": "C2H2* → C2H2(g), in the dose and purge of CH3OH. Its barrier on the bare face is 3.12 eV. Made ten times faster both ways, it raises the growth a few cycles later from 0.00081 to 0.0051, the most of 33 tried that pile up no residue. Over the last 20 of 200 more cycles the mean growth is 0.0054 with that haste, and 0.00081 without."}}, "optB88-vdW": {"outcomes": {"50 to 650 °C": "no growth of Co, with solid C favoured"}, "°C": [100, 150, 200, 250, 300, 350, 400], "Co in a cycle": [0, 0, 0, 0, 0, 0, 0], "Co from the precursor alone, with no sink for its carbon": [0, 0, 0, 0.02, 0, 0, 0], "Co from the precursor alone, if its residues can form solids, and its carbon graphite, with no barrier": [0, 0, 0, 0.052, 0.79, 2.6, 14], "C left in broken ligands by its first dose": [12, 12, 12, 12, 10, 11, 14], "at_400_°C_where_the_cycles_give_no_growth": {"left_on_each_nm2": {"C*": 14, "C2*": 0.11}, "most_limiting_step": "C2H2* → C2H2(g), in the dose and purge of CH3OH. Its barrier on the bare face is 2.76 eV. Made ten times faster both ways, it raises the growth a few cycles later from 7.3e-05 to 0.00014, the most of 4 tried that pile up no residue. Over the last 20 of 200 more cycles the mean growth is 0.00043 with that haste, and 5.5e-05 without."}}, "RPBE": {"outcomes": {"50 to 650 °C": "no growth of Co"}, "°C": [100, 150, 200, 250, 300, 350, 400], "Co in a cycle": [0, 0, 0, 0, 0, 0, 0], "Co from the precursor alone, with no sink for its carbon": [0, 0, 0, 0, 0, 0, 0], "Co from the precursor alone, if its residues can form solids, and its carbon graphite, with no barrier": [0, 0, 0, 0, 0, 0, 0], "C left in broken ligands by its first dose": [0, 0, 0, 0, 0, 0, 0], "at_400_°C_where_the_cycles_give_no_growth": {"left_on_each_nm2": {}}}, "rev-vdW-DF2, if every adsorbate crowds every other": {"50 to 650 °C": "no growth of Co, with solid C favoured"}}, "one_simulated_cycle": {"about": "Cycle 100 of rev-vdW-DF2's simulation at 400 °C, on each nm². Only the largest amounts are given.", "doses": [{"dose": "Co(Me-amd)2", "gases_given_off_less_taken_up": {}, "left_after_its_purge": {"C*": 14}}, {"dose": "CH3OH", "gases_given_off_less_taken_up": {"H2(g)": 0.13, "CH3OH(g)": -0.12, "HCHO(g)": 0.1, "CO(g)": 0.014}, "left_after_its_purge": {"C*": 14}}]}, "simulated_window_up_to_400_°C": {"rev-vdW-DF2": "none", "r²SCAN+rVV10": "none", "optB88-vdW": "none", "RPBE": "none", "agreement": "No functional has one.", "rev-vdW-DF2, if every adsorbate crowds every other": "none", "rev-vdW-DF2, if the steps whose tops weren't found have no barrier": "none"}}